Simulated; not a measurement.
{"title": "GeCl₃* → GeCl₂* + Cl*, at neighbouring atoms of two dimers in one row (Si–GeCl₃ and Si–Cl) on Si(001)-2×1", "sort": "decomposition of an adsorbed fragment", "process": "epitaxy on Si from the vapour, or its doping, pretreatment or contamination", "equation": "GeCl₃* → GeCl₂* + Cl*", "surface": "Si(001)-2×1: rows of dimers, eight to a cell. It is clean but for the reacting site. The site is neighbouring atoms of two dimers in one row (Si and Si), of which the first bears GeCl₃ and the second Cl. In the equation, * marks a group on the surface.", "series": [{"series": "decomposition of an adsorbed fragment, as the reaction changes (crystal: Si; face: (001)-2×1; cover of the other sites: none; site: neighbouring atoms of two dimers in one row; other atom's group: Cl)", "what_changes": "the reaction", "here": "GeCl₃* → GeCl₂* + Cl*, at neighbouring atoms of two dimers in one row (Si–GeCl₃ and Si–Cl)"}, {"series": "decomposition of an adsorbed fragment, as the site changes (reaction: GeCl₃* → GeCl₂* + Cl*; crystal: Si; face: (001)-2×1; cover of the other sites: none; other atom's group: Cl)", "what_changes": "the site", "here": "at neighbouring atoms of two dimers in one row (Si–GeCl₃ and Si–Cl)"}, {"series": "decomposition of an adsorbed fragment, as the crystal changes (reaction: GeCl₃* → GeCl₂* + Cl*; face: (001)-2×1; cover of the other sites: none; site: neighbouring atoms of two dimers in one row; other atom's group: Cl)", "what_changes": "the crystal", "here": "Si, at neighbouring atoms of two dimers in one row (Si–GeCl₃ and Si–Cl)"}], "method": {"slab": "The slab has 7 atomic layers, and was built at the bulk's r²SCAN+rVV10 lattice constants. Its lowest two layers are held, as is the underside's ending of H. The top's reconstruction and cover were chosen, and weren't tested against others. For this record DFT relaxed all but the 64 held atoms of the slab's 149 (GeSi₁₁₂H₃₂Cl₄), in a periodic cell of 15.37 by 15.37 Å at 90° (2.36 nm²) that is 25 Å high. Any DFT that went into making the slab beforehand, as for its lattice constants, was done in our DFT code, another plane-wave PAW code.", "dft": "Plane-wave PAW DFT in VASP 6.6.1, with a cutoff of 500 eV, the single k-point (0.25, 0.25), Gaussian smearing of 0.02 eV and a dipole correction. The PAW datasets are VASP's Cl_h, Ge_d, H_GW and Si, whose projectors are applied in real space on slabs. Structures were converged on r²SCAN+rVV10's own forces, to 0.03 eV/Å unless a doubt says otherwise, by our optimiser, in which a learned potential only chooses the next point, or for some of this step's minima by a preconditioned L-BFGS on DFT's forces alone. Each energy is then a single point from a fresh start, with its total moment held at a whole number. Where a closed shell on a slab had orbitals that polarise easily, or a narrow gap, a start with opposed moments was tried too, and a triplet if that won, if the gap was narrow or, in r²SCAN+rVV10, if one atom had filled and empty levels close together. A molecule with a small gap was tried at other total moments. Other methods began from r²SCAN+rVV10's moments, and on a slab kept an open shell's total. The lowest state is given, and that search can miss a lower one. The values in HSE06-D3(BJ), rev-vdW-DF2 and RPBE are such single points on r²SCAN+rVV10's structures, and not those methods' own minima or saddles. RPBE has no dispersion term, so can put a state that dispersion binds, as it does a large adsorbed molecule, far too high. Short launches in RPBE start each run, seed its spins, and print the charges of r²SCAN+rVV10's orbitals, which they then hold still. Their energies and forces, of which VASP can warn, aren't used.", "search": "Paths were searched with the potential PET-MAD (PET-MAD-S 1.6, learned from r²SCAN without spin), with D3(BJ) added. From 13 choices of reacting atoms it relaxed 144 poses with the bonds half made, tried to climb from 22 of them to saddles, and drove the bonds from 26 other starts, and found 1 path. The choices were of these sorts: the group's Cl moves to a surface Si atom that is bonded to its site, and its Ge atom bonds to a surface Si atom that is bonded to its site; the group's Cl moves to a surface Si atom that is bonded to its site, and its Ge atom bonds to a surface Si atom that is two bonds from its site; the group's Cl moves to a surface Si atom that is bonded to its site, and its Ge atom bonds to a surface Si atom that is three or more bonds from its site; the group's Cl moves to a surface Si atom that is two bonds from its site, and its Ge atom bonds to a surface Si atom that is bonded to its site; the group's Cl moves to a surface Si atom that is two bonds from its site, and its Ge atom bonds to a surface Si atom that is three or more bonds from its site; the group's Cl moves to a surface Si atom that is three or more bonds from its site, and its Ge atom bonds to a surface Si atom that is bonded to its site; the group's Cl moves to a surface Si atom that is three or more bonds from its site, and its Ge atom bonds to a surface Si atom that is two bonds from its site; the group's Cl moves to a surface Si atom that is three or more bonds from its site, and its Ge atom bonds to a surface Si atom that is three or more bonds from its site. One of the lowest paths was then tried in DFT. A path, or another reaction altogether, may exist.", "zero_point_terms": "They are harmonic, from the vibrations of 12 atoms at and around the reacting bonds, with all the others held. Each is for r²SCAN+rVV10's own states, and needn't suit a method whose value is between others. DFT's are from central differences of 0.03 Å, which soften the turning of an X–H, so that a free H₂'s or HF's reads up to about 200i cm⁻¹. "}, "known_errors": ["This sort of step missed our check against measurements. Against a barrier that we estimated from the measured lifetime of SiH₃ on Si(001) and an assumed prefactor, with zero-point terms added and the lowest of our mechanisms, r²SCAN+rVV10 was 0.34 eV too low (36% of its size). On the same structures the error was 0.34 eV (37%) in HSE06-D3(BJ), 0.53 eV (56%) in rev-vdW-DF2, 0.40 eV (43%) in RPBE. These checks, and any counts of repeated searches, are from calculations in our DFT code, another code. On our DFT code's structures for 81 cases, VASP's barriers and energies differed from that code's by a mean 0.016 eV in r²SCAN+rVV10 (1.4% of their mean size), by 0.009 eV or less in HSE06-D3(BJ) and RPBE (under 1%), and by 0.031 eV in rev-vdW-DF2 (3%). In the 38 quickest of 64 cases that were repeated whole, r²SCAN+rVV10's values differed by a median 0.013 eV (1%). But three of those searches ended with another path or site, and had values up to fourfold, or 1.5 eV, apart.", "In 94 random steps of this kind, a second search with two to four times the tries found a path more than 0.1 eV lower, or one with no barrier, in 6, where barriers averaged 1.0 eV. Six slower ones hadn't ended, and neither search can find a mechanism that wasn't among its routes.", "In our DFT code, a finer k-mesh moved barriers and reaction energies by under 0.01 eV on average (under 1%), and by 0.17 eV at most.", "Energies are electronic ones, extrapolated to no smearing, with no zero-point, thermal or entropy terms and no spin–orbit coupling. They hold for this slab and coverage, and the slab's size wasn't varied for this case."], "doubts": ["Some of these results are doubtful; see the notes after them."], "reacting_bonds": {"where_the_product's_search_began": "the group's Cl moves to a surface Si atom that is two bonds from its site, and its Ge atom bonds to a surface Si atom that is bonded to its site", "bonds_to_form": ["Cl147–Si7", "Ge146–Si12"], "bonds_to_break": ["Ge146–Cl147"]}, "outcome": "No path for this step was found, so the barrier is unknown. One search ended thus: “A fragment took another site first.” The surface after the step is the product that the potential put first, relaxed by DFT. The lowest product found is another.", "values": [{"quantity": "barrier", "definition": "No path was found.", "eV": null}, {"quantity": "reaction energy", "definition": "The energy of the surface after the step less that of the surface before the step. It's negative where the step releases energy. The surface after is the lowest of 2 relaxed forms.", "eV": {"r²SCAN+rVV10": -0.6, "HSE06-D3(BJ)": -0.52, "rev-vdW-DF2": -0.38, "RPBE": -0.47}, "agreement": "The slab's 3 methods with dispersion agree on the sign, and span 0.22 eV, or 37% of r²SCAN+rVV10's value. RPBE, without dispersion, has the same sign as r²SCAN+rVV10.", "zero_point_term_to_add_eV": {"r²SCAN+rVV10": 0.02}}, {"quantity": "reaction energy to the lowest product found", "definition": "The same equation's energy, to the lowest product found, which DFT relaxed from a like state that this or another case had reached on the same face. This case's series take this value. In it Si7 is bonded to Si23, Si8, Si19 and Ge146; Si12 is bonded to Cl147, Si24, Si28 and Si11; Ge146 is bonded to Cl149, Cl148, Si11 and Si7; Cl147 is bonded to Si12.", "eV": {"r²SCAN+rVV10": -1.09, "HSE06-D3(BJ)": -1.06, "rev-vdW-DF2": -0.91, "RPBE": -0.98}, "agreement": "The slab's 3 methods with dispersion agree on the sign, and span 0.18 eV, or 17% of r²SCAN+rVV10's value. RPBE, without dispersion, has the same sign as r²SCAN+rVV10."}], "notes": ["The path was built on another form of the surface, to which the potential relaxed it. In DFT that lies 0.19 eV below the prepared one, whose place it takes as the reference.", "HSE06-D3(BJ)'s exact exchange is on VASP's coarser grid (PRECFOCK = Fast). "], "states": {"about": "All of these are r²SCAN+rVV10's, unless a key names another method. An atom's number is its place in the cell, and a bonded neighbour is any atom within about 1.3 times the sum of the covalent radii, which at a saddle can be a mere contact. Energies count from the surface before the step, with any arriving gas far away. An atom's moment is that within its Voronoi cell. A slab's gap and edges are those of the whole thin slab at its k-points, surface states and underside included, so they aren't the material's own. Those points omit Γ, so they can overstate even the slab's gap, and serve only to compare states. The dipole is the whole cell's, and is positive where its positive end is on top. Bader's charges are left out where their basins were doubtful, and on a slab with covalent bonds between like atoms, where their signs can mislead. Hirshfeld's are on another scale, and are usually several times smaller. ", "in_order": [{"state": "the surface before the step", "is": "a minimum", "energy_eV": 0.0, "lengths_Å": {"Cl147–Si7": 2.31, "Ge146–Si12": 3.95, "Ge146–Cl147": 2.42}, "bonded_neighbours_Å": {"Si7": "Cl147 2.31, Si23 2.34, Si19 2.38, Si8 2.41", "Si12": "Si28 2.34, Si24 2.34, Si11 2.38", "Ge146": "Cl148 2.14, Cl149 2.16, Cl147 2.42, Si11 2.41", "Cl147": "Si7 2.31, Ge146 2.42"}, "hirshfeld_charges_e": {"Si7": 0.08, "Si12": 0.02, "Ge146": 0.32, "Cl147": -0.01}, "moments_muB": {"cell": 0.0, "Si16": 0.62, "Si12": -0.61}, "gap_eV": {"r²SCAN+rVV10": 0.57, "HSE06-D3(BJ)": 0.93}, "band_edges_from_the_vacuum_eV": {"r²SCAN+rVV10": {"highest_filled": -5.32, "lowest_empty": -4.75}, "HSE06-D3(BJ)": {"highest_filled": -5.48, "lowest_empty": -4.55}}, "dipole_e_Å": -0.38}, {"state": "the surface after the step", "is": "a minimum", "energy_eV": -0.6, "lengths_Å": {"Cl147–Si7": 2.07, "Ge146–Si12": 2.37, "Ge146–Cl147": 4.56}, "bonded_neighbours_Å": {"Si7": "Cl147 2.07, Si19 2.35, Si23 2.35, Si8 2.41", "Si12": "Si28 2.33, Si24 2.33, Si11 2.45, Ge146 2.37", "Ge146": "Cl148 2.16, Cl149 2.16, Si12 2.37, Si11 2.42", "Cl147": "Si7 2.07"}, "hirshfeld_charges_e": {"Si7": 0.09, "Si12": -0.01, "Ge146": 0.2, "Cl147": -0.1}, "moments_muB": {"cell": 0.0, "Si8": -0.64, "Si16": 0.64}, "gap_eV": {"r²SCAN+rVV10": 0.66, "HSE06-D3(BJ)": 1.03}, "band_edges_from_the_vacuum_eV": {"r²SCAN+rVV10": {"highest_filled": -5.62, "lowest_empty": -4.96}, "HSE06-D3(BJ)": {"highest_filled": -5.8, "lowest_empty": -4.77}}, "dipole_e_Å": -0.66}]}, "structures": {"about": "Positions in Å of the reacting groups and the atoms that hold them, with the vacuum along +z. The slab is periodic in its plane, so two bonded atoms may be printed a cell apart. The minima and saddles are r²SCAN+rVV10's.", "the surface before the step": "Si7 8.59 3.90 14.81; Si8 10.95 3.88 15.31; Si11 8.49 7.63 14.77; Si12 10.86 7.63 14.89; Si19 7.79 1.88 13.86; Si23 7.82 5.73 13.57; Si24 11.43 5.65 13.78; Si28 11.45 9.61 13.79; Ge146 7.50 6.91 16.85; Cl147 7.56 4.50 16.80; Cl148 8.35 7.21 18.79; Cl149 5.38 7.18 17.06", "the surface after the step": "Si7 8.34 3.79 14.96; Si8 10.75 3.84 14.98; Si11 8.42 7.69 14.91; Si12 10.86 7.69 14.82; Si19 7.80 1.84 13.78; Si23 7.77 5.73 13.77; Si24 11.45 5.70 13.75; Si28 11.45 9.67 13.75; Ge146 9.76 7.69 16.92; Cl147 7.45 3.75 16.83; Cl148 9.93 5.95 18.18; Cl149 9.93 9.44 18.17"}, "notes_on_the_results": {"doubts": ["As relaxed, the surface differs from the surface as it was built and described: it has gained 1 Si–Cl bond."]}, "run_times": ["relaxations with the learned potential PET-MAD and D3(BJ) (149 atoms): 60 s on 8 vCPUs (Intel Xeon).", "r²SCAN+rVV10 relaxation in VASP, with the learned potential PET-MAD choosing the steps, 10 runs (149 to 152 atoms): 863 to 6,767 s each on 32 vCPUs (AMD EPYC, Intel Xeon).", "r²SCAN+rVV10 single point in VASP, after a rough start in RPBE, 10 runs (149 atoms): 1,507 to 4,869 s each on 32 vCPUs (AMD EPYC, Intel Xeon).", "search for the step's paths with the learned potential PET-MAD and D3(BJ) (149 atoms): 5,893 s on 16 vCPUs (Intel Xeon).", "r²SCAN+rVV10 search for saddles and their ends in VASP, with the learned potential PET-MAD choosing the steps (149 atoms): 38,488 s on 32 vCPUs (AMD EPYC).", "search for the lowest product with the learned potential PET-MAD and D3(BJ) (149 atoms): 551 s on 16 vCPUs (AMD EPYC).", "r²SCAN+rVV10 relaxation in VASP, by a preconditioned L-BFGS, 2 runs (149 atoms): 1,596 to 3,388 s each on 32 vCPUs (AMD EPYC, Intel Xeon).", "rev-vdW-DF2 single point in VASP, after a rough start in RPBE, 3 runs (149 atoms): 810 to 1,110 s each on 16 vCPUs (AMD EPYC).", "RPBE single point in VASP, after a rough start in RPBE, 3 runs (149 atoms): 578 to 957 s each on 16 vCPUs (AMD EPYC, Intel Xeon).", "HSE06-D3(BJ) single point in VASP, after a rough start in RPBE, 3 runs (149 atoms): 3,312 to 4,188 s each on 32 vCPUs (AMD EPYC).", "r²SCAN+rVV10 force constants by finite differences in VASP, 2 runs (149 atoms): 17,015 to 31,794 s each on 32 vCPUs (AMD EPYC, Intel Xeon)."]}